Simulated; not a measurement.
{"formula": "ErCu4Al8", "space_group": "I4/mmm", "property": "orbital make-up of the electronic states", "method": {"name": "r²SCAN, with Löwdin's projections of the states", "program": "our DFT code", "known_error": "In our tests on 61 crystals, our DFT code and VASP agreed within 0.05 eV on a centre and 1 point on a share nine times in ten, but another choice of orbitals often changes a share by 10 to 60% of itself, and typically moves a centre by 0.1 eV, or by 0.3 for an early metal's d and 0.7 for a metal's p."}, "notes": ["Our DFT code projects the states on free atoms' orbitals, made orthogonal by Löwdin's method, and our own script averages over energy, so counts and shares are approximate.", "A shell's centre is the mean energy of the middle 80% of its filled states, over all its element's atoms, and its marks are the means around their 10% and 90% points. Its count includes its share of the bonds, so a formally empty shell has one too.", "Energies are from the Fermi level, and states are counted down to −12 eV, or −17 for Er 5d and Al 3p. A shell may have gaps between its marks, so its centre is a mean and needn't be a level. Weight in a distant band can pull a mark far out, and the centre too.", "Densities of states are of both spins, and are converged to about 5%, except beside narrow peaks and in dips. Those at the Fermi level are averaged over about 0.1 eV, so beside a steep edge they take in its tail.", "The rest of the states lies in shells that aren't named, such as most elements' outer s, or in no orbital, as between the atoms. Most metals' empty p shells aren't projected on, so their neighbours' counts and shares take in part of that weight.", "The d shell of Er is wide enough to take in part of the neighbours' states, so its weight in the filled states and at the Fermi level can be too high.", "The remaining notes are on the crystal's structure and ground state.", "Er is calculated as trivalent, with its 4f electrons held in the core, so their moment and levels are left out. Its PAW file is pslibrary's, regenerated with an added f projector that was set by agreement with VASP."], "structure": {"cell": {"a": 8.725, "c": 5.078}, "sites": [["Er", "2a", 0, 0, 0], ["Cu", "8f", 0.25, 0.25, 0.25], ["Al", "8i", 0.348, 0, 0], ["Al", "8j", 0.2815, 0.5, 0]], "relaxed_in": "r²SCAN", "starting_structure": "a calculated one from the Materials Project"}, "values": {"filled_shells": {"Er 5d": {"electrons_per_atom": 2.6, "centre_eV": -2.88, "lower_mark_eV": -6.9, "upper_mark_eV": -0.6}, "Cu 3d": {"electrons_per_atom": 9.7, "centre_eV": -4.44, "lower_mark_eV": -5.5, "upper_mark_eV": -3.3}, "Al 3p": {"electrons_per_atom": 2.4, "centre_eV": -4.49, "lower_mark_eV": -8.8, "upper_mark_eV": -1.2}}, "states_at_the_fermi_level_per_eV_per_atom": 0.25, "mean_states_per_eV_per_atom_in_ranges_from_the_fermi_level": {"−1.5 to 0 eV": 0.24, "−0.3 to 0 eV": 0.22, "0 to 0.3 eV": 0.23, "0 to 1.5 eV": 0.41}, "shares_at_the_fermi_level_percent": {"Al 3p": 44, "Er 5d": 17, "Cu 3d": 8, "the rest": 30}, "states_at_the_fermi_level_per_eV_per_atom_of_its_element": {"Er 5d": 0.56, "Cu 3d": 0.069, "Al 3p": 0.18}}, "ground_state": {"method": "r²SCAN", "program": "our DFT code", "energy_above_hull_meV_per_atom": 0, "magnetic_order_without_4f_moments": "none"}, "notes_on_the_results": {"notes": ["Within 1.5 eV of the Fermi level the density of states, per eV and atom and averaged over about 0.1 eV, is highest (0.52) at +1.05 eV. Within 1.5 eV of the Fermi level it is lowest (0.20) at −0.25 eV."]}, "run_times": {"this_property": ["Our DFT code, r²SCAN single point with density of states (13 atoms, 8×8×8 k-mesh, 15×15×15 k-mesh for the density of states): 24 s on 16 vCPUs (AMD EPYC)."]}}